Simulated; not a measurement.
{"formula": "Ni2RhCuN", "space_group": "P4/mmm", "property": "relaxed structure and formation energy", "method": {"name": "r²SCAN", "program": "dft", "known_error": "On magnetic metals in our tests, it missed measured formation enthalpies by 0.08 eV per atom and volumes by 2% on average. Its competing phases and elements may have used any of our builds. Put on one zero, their energies agreed within 0.13 meV per atom in nine of ten, but about one magnetic run in fifty ended in another state."}, "notes": ["A learned potential took the relaxation's first steps, and DFT finished it. No distortion of lower symmetry was looked for, except any that an order of spins or orbitals brings, so the crystal may be unstable against one.", "The hull is built from a list of measured and predicted phases of these elements, in the same method. Most of those were relaxed by a learned potential and then loosely by DFT, which in a few left the potential's cell as it was.", "In our tests the cohesive energies of 22 transition metals missed by 0.4 eV per atom on average, and a compound carries its elements' errors in proportion.", "The states at the Fermi level are averaged over about 0.1 eV.", "Our list of phases has no other structure of this formula, so none was compared."], "caution": "Some of these results are doubtful; see the notes after them.", "values": {"formation_energy_eV_per_atom": 0.061, "energy_above_hull_meV_per_atom": 75, "cohesive_energy_eV_per_atom": 4.62, "band_gap_eV": 0.0, "states_at_fermi_level_per_eV_per_atom": 0.84, "unenhanced_sommerfeld_coefficient_mJ_per_K2_per_mol_of_atoms": 1.98, "density_g_per_cm3": 9.02, "volume_Å3_per_atom": 10.97, "magnetic_order": "ferromagnetic", "kind_of_order_is_decided_in_this_method": false, "net_moment_μB_per_formula_unit": 0.36, "dimensions_of_bonding": 3, "is_polar": false, "nearest_neighbours_Å": {"Ni–N": 1.86, "Rh–N": 1.98, "Rh–Cu": 2.63}, "neighbours": {"Ni": "2 N at 1.86 Å (180° apart), 4 Ni at 2.63 Å, 4 Rh at 2.72 Å and 4 Cu at 2.72 Å", "Rh": "2 N at 1.98 Å (180° apart), 4 Cu at 2.63 Å and 8 Ni at 2.72 Å", "Cu": "4 Rh at 2.63 Å and 8 Ni at 2.72 Å [cuboctahedron]", "N": "4 Ni at 1.86 Å and 2 Rh at 1.98 Å [NNi₄Rh₂ octahedron]"}, "shortest_distances_of_other_pairs_Å": {"Rh–Rh": 3.72, "Cu–Cu": 3.72}, "lowest_mixture_of_other_formulas": [{"formula": "Ni3CuN", "space_group": "Pm-3m", "share_of_atoms": 0.667, "formation_energy_eV_per_atom": -0.019, "structure_is_from": "the Materials Project"}, {"formula": "Rh", "share_of_atoms": 0.2}, {"formula": "N2", "space_group": "Pa-3", "share_of_atoms": 0.067, "formation_energy_eV_per_atom": -0.016, "structure_is_from": "the Materials Project"}, {"formula": "Cu", "share_of_atoms": 0.067}], "energy_above_that_mixture_meV_per_atom": 75}, "structure": {"cell": {"a": 3.72, "c": 3.965}, "sites": [["Ni", "2e", 0, 0.5, 0.5], ["Rh", "1a", 0, 0, 0], ["Cu", "1c", 0.5, 0.5, 0], ["N", "1b", 0, 0, 0.5]], "relaxed_in": "r²SCAN", "before_relaxation": {"source": "a calculated one from the Alexandria database", "space_group": "P4/mmm", "cell": {"a": 3.755, "c": 4.008}, "sites": [["Ni", "2e", 0, 0.5, 0.5], ["Rh", "1a", 0, 0, 0], ["Cu", "1c", 0.5, 0.5, 0], ["N", "1b", 0, 0, 0.5]]}}, "notes_on_the_results": {"notes": ["The formation energy is relative to ferromagnetic fcc Ni, fcc Rh, fcc Cu and N₂ molecules.", "The magnetic order is undecided, since the lowest states are too close to rank with confidence. DFT often gives a metal weak moments that the real one lacks, so this one's may not be real."]}, "run_times": {"relaxation_and_ground_state": ["The learned potential PET-OMat, first guess at the structure, which DFT may not use (5 atoms): 10 s on 4 vCPUs (AMD EPYC).", "r²SCAN single point, 10 runs: from 4 s (5 atoms, 768 k-points, light settings) to 40 s (10 atoms, 384 k-points, spin-polarised, light settings) on 4 vCPUs (Intel Xeon), summing to 2.9 min.", "r²SCAN single point (10 atoms, 432 k-points, spin-polarised, light settings): 13 s on 16 vCPUs (Intel Xeon).", "r²SCAN relaxation, 3 runs (5 atoms, 5 steps): from 17 s (1,568 k-points) to 20 s (686 k-points, spin-polarised) on 4 vCPUs (Intel Xeon), summing to 57 s.", "r²SCAN single point with band energies (5 atoms, 1,568 k-points, bands at 343 k-points, spin-polarised): 17 s on 16 vCPUs (Intel Xeon).", "Together these used 24 vCPU-minutes."]}}